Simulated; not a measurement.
{"formula": "Co3NiB4", "space_group": "Pm", "property": "optical response and colour of a metal", "method": {"name": "r²SCAN", "program": "dft", "known_error": "In our tests on 21 metals, its reflectance near 633 nm missed the measured one by 4 percentage points in the median, but by 19 to 28 in copper, TiN and AuAl₂, and in an earlier test by 38 in VN."}, "notes": ["The spectrum is that of independent particles, without local fields or spin–orbit coupling. The free electrons' damping isn't calculated, but taken as 0.1 eV. The transitions between bands are smeared by 0.1 eV, and their lifetimes, which would smooth peaks and dips, are left out.", "A reflectance is a flat surface's at normal incidence, and the colour is that of its mirror reflection in daylight. They and ε are means over polarisations. The film is free-standing and has that mean ε, and the sunlight is AM1.5G. The sphere is far smaller than the wavelength, and a value for a range is a mean over photon energy.", "The lowest plasmon is taken as the first energy at which ε₁ rises through zero with an ε₂ under 2, or under 5 if that zero is sharp.", "The remaining notes are on the crystal's structure and ground state.", "r²SCAN puts the magnetic metals Cr, Fe and Co too low in energy beside many of their compounds, so one that has been made can seem unstable, most of all where that element is among its competing phases."], "values": {"unscreened_plasma_energy_of_free_electrons_eV": 3.32, "least_unscreened_plasma_energy_over_polarisations_eV": 2.8, "polarisation_of_plasmon_and_onset": "in the direction in which the crystal conducts best", "lowest_plasmon_eV": null, "interband_onset_eV": null, "reflectance_percent": {"450 nm": 49, "550 nm": 57, "633 nm": 60, "650 nm": 60}, "permittivity_at_633_nm": {"ε1": -0.68, "ε2": 27}, "interband_ε2": {"0.5 eV": 10, "0.75 eV": 21, "1 eV": 36, "1.25 eV": 42, "1.5 eV": 35, "2 eV": 26, "3 eV": 9.2, "5 eV": 11}, "plasmonic_quality_−ε1/ε2_at_633_nm": 0.03, "colour_CIELAB": {"L*": 80, "a*": 0, "b*": 8, "C*": 8}, "sunlight_absorbed_by_an_opaque_piece_percent": 44, "daylight_through_a_10_nm_film_percent": 21, "width_of_hyperbolic_range_eV": 0.0, "absorption_of_a_small_sphere_in_water_um2_per_um3": {"400 to 700 nm": 17, "700 to 1350 nm": 3.4}, "mean_interband_ε2_from_800_to_2500_nm": 31}, "structure": {"cell": {"a": 3.867, "b": 2.99, "c": 5.295, "beta": 90.58}, "sites": [["Co", "1a", 0, 0, 0], ["Co", "1a", 0.2576, 0, 0.5031], ["Co", "1b", 0.5024, 0.5, 0.1458], ["Ni", "1b", 0.7574, 0.5, 0.6453], ["B", "1a", 0.4986, 0, 0.8613], ["B", "1a", 0.7562, 0, 0.3496], ["B", "1b", 0.0068, 0.5, 0.2876], ["B", "1b", 0.2547, 0.5, 0.7934]], "relaxed_in": "r²SCAN", "starting_structure": "a guess, made by putting other elements into another crystal's structure, and relaxing or resizing it with learned potentials"}, "ground_state": {"method": "r²SCAN", "program": "dft", "energy_above_hull_meV_per_atom": 6, "magnetic_order": "none"}, "notes_on_the_results": {"notes": ["The free electrons' plasma energy is 3.32 eV (3.7 along c, 3.4 along a and 2.8 along b). The plasmon is given for light polarised in the direction in which the crystal conducts best. That polarisation's ε₁ first rises through zero at 0.54 eV, but with an ε₂ of 21 that is too damped to count as a plasmon. That polarisation has no plasmon up to 24 eV.", "Up to 8 eV, the mean ε₂ of the transitions between bands has local peaks of 42 at 1.2 eV and 12 at 4.2 eV. For light polarised in the direction in which the crystal conducts best, the ε₂ of the transitions between bands is already over 1 at 0.3 eV, the lowest energy that is looked at, so no onset is given.", "At 633 nm, by axis, ε is −10 + 21i nearly perpendicular to the bc plane, 2.0 + 21i along b and 6.3 + 38i at 8° from c. Depending on the polarisation, the reflectance runs from 53 to 65%, a contrast of 12 points.", "The absorption of a small sphere of it in water has no strong, clear peak between 0.5 and 5 eV, but rises to 45 μm² per μm³ by 5 eV. The sphere's plasmon needs ε₁ near −3.5 and a small ε₂.", "From 1.44 eV to 3.36 eV, ε₁ is negative for one polarisation and positive for another, and that is the widest of several such stretches. But to count as hyperbolic it has to be larger in size than ε₂ in both, and no such range is 0.05 eV wide. Within that stretch it comes nearest at 1.74 eV, where ε is −11 + 31i nearly perpendicular to the bc plane and 12 + 34i at 7° from c."]}, "run_times": {"this_property": ["r²SCAN single point with independent-particle optics (8 atoms, 968 k-points, 484-point k-mesh for the optics, 86 bands, k·p interpolation between the k-points): 2.0 min on 4 vCPUs (AMD EPYC)."]}}